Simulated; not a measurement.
{"formula": "CaNi2Zn9", "space_group": "I4_1/amd", "property": "electric field gradients and quadrupole couplings", "method": {"name": "r²SCAN", "program": "our DFT code", "known_error": "In our tests on 74 crystals, 83 quadrupole couplings of various elements lay typically 10% from the measured ones, and within 25% four times in five, though small ones can be far off."}, "notes": ["The gradients are for atoms at rest. Vzz is the tensor's principal value of largest size. A coupling is the size of eQVzz/h, for the isotope's tabulated quadrupole moment Q (Stone, IAEA, INDC(NDS)-0833, 2021). A site's number counts its element's sites in the structure's order.", "The gradient at Ni is less sure than the known error says. In our repeats of gradients over 0.3 × 10²¹ V/m² that passed our other checks, our DFT code's and VASP's sizes differed by over a quarter at 17 of 48 sites of Ni and 12 of 44 of Ir, against 4% of all others."], "caution": "Some of these results are doubtful; see the notes after them.", "values": {"sites": {"Ca": {"Vzz_1e21_V_per_m2": -0.03}, "Ni": {"Vzz_1e21_V_per_m2": 2.16, "asymmetry": 0.08, "isotope": "61Ni", "quadrupole_coupling_size_MHz": 8.46, "highest_NQR_line_MHz": 4.24}, "Zn1": {"Vzz_1e21_V_per_m2": 3.53, "asymmetry": 0.0, "Vzz_axis": "along c", "isotope": "67Zn", "quadrupole_coupling_size_MHz": 10.4, "highest_NQR_line_MHz": 3.12}, "Zn2": {"Vzz_1e21_V_per_m2": -3.92, "asymmetry": 0.47, "Vzz_axis": "towards a neighbouring Zn", "isotope": "67Zn", "quadrupole_coupling_size_MHz": 11.6, "highest_NQR_line_MHz": 3.34}}}, "structure": {"origin_choice": 2, "cell": {"a": 10.274, "c": 6.705}, "sites": [["Ca", "4a", 0, 0.75, 0.125], ["Ni", "8d", 0, 0, 0.5], ["Zn", "4b", 0, 0.25, 0.375], ["Zn", "32i", 0.122, 0.045, 0.1891]], "relaxed_in": "r²SCAN", "starting_structure": "a calculated one from the Alexandria database"}, "ground_state": {"method": "r²SCAN", "program": "our DFT code", "energy_above_hull_meV_per_atom": 21, "magnetic_order": "none"}, "notes_on_the_results": {"notes": ["At Ca and Ni, a coarser mesh of k-points may change the gradient by up to a quarter, or by 0.04 × 10²¹ V/m² where it is small.", "At Ca the asymmetry comes out as 0.00, and 43Ca's coupling and highest NQR line as 0.027 and 0.006 MHz. Only Vzz is given as a value, and it shows only that the gradient is near zero, since in a metal so small a one may be mostly the k-mesh's noise."]}, "run_times": {"this_property": ["Our DFT code, r²SCAN single point with electric field gradients, 2 runs (24 atoms): 24 s (256 k-points) and 87 s (640 k-points) on 16 vCPUs (Intel Xeon)."]}}